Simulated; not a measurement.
{"series": "Reduction of Au(III) with only water's ligands, at a net charge of q, to Au(I), with no proton", "what_changes": "the net charge q, by protons", "about": "These values are gathered from the members' own records, and the series may have further members that aren't given here. A pair of members is compared in the methods that have both. The methods disagree on it if two put it in opposite orders, each by more than any stated margin, and it's otherwise too close to tell if one is within that margin. Signs are counted likewise. A percentage is null where the mean size is within the margin. Agreement between methods doesn't show that they're right.", "quantities": [{"quantity": "standard potential against the hydrogen electrode, in V, with 12 outer waters", "methods_and_checks": ["Single points in def2-TZVPD and SMD water, with any CCSD(T) in a local approximation (DLPNO) and near its basis limit, on B3LYP-D4's structures and vibrations of the lowest forms that a learned potential proposed, at 25 °C. Any CCSD(T) has ωB97M-V's outer waters. All methods share their arrangements, which scatter by about 6 kJ/mol a solute, so small differences between members may be chance. Against 76 potentials that were measured, or follow from measured constants, ωB97M-V's values with 12 outer waters were 0.20 V off on average (34% of their mean size), with a mean error of +0.12. The other methods' average misses were: PBE0-D3(BJ) 0.19, r²SCAN-D4 0.31, CCSD(T) 0.08 (on 12). Between like-charged cases that differ only in the ion or the ligand, the 104 changes were off by 35% of their measured mean size, and 96% of the 83 of 0.2 V or more had the right sign. Within one oxidation state, the 46 changes were off by 14% of their measured mean size, and 100% of the 35 of 0.2 V or more had the right sign. The check of ωB97M-V, whose marks were 0.3 V, 50% and 85%, was passed."], "members": [{"member": "q = +3", "note": "[Au(H₂O)₄]³⁺ + 2 e⁻ ⇌ [Au(H₂O)₂]⁺ + 2 H₂O.", "ωB97M-V": 1.46, "PBE0-D3(BJ)": 1.47, "r²SCAN-D4": 1.2, "CCSD(T)": 1.51}, {"member": "q = +2", "note": "[Au(OH)(H₂O)₃]²⁺ + 2 e⁻ ⇌ [Au(OH)(H₂O)] + 2 H₂O.", "ωB97M-V": 1.25, "PBE0-D3(BJ)": 1.26, "r²SCAN-D4": 1.03, "CCSD(T)": 1.27}, {"member": "q = +1", "note": "[Au(OH)₂(H₂O)₂]⁺ + 2 e⁻ ⇌ [Au(OH)₂]⁻ + 2 H₂O.", "ωB97M-V": 0.92, "PBE0-D3(BJ)": 0.97, "r²SCAN-D4": 0.73, "CCSD(T)": 0.92}], "agreement": {"margin": 0.05, "all methods": {"on_each_member's_sign": {"agree": 3, "disagree": 0}, "on_each_pair's_order": {"agree": 3, "disagree": 0}}, "PBE0-D3(BJ) against ωB97M-V": {"on_each_member's_sign": {"agree": 3, "disagree": 0}, "on_each_pair's_order": {"agree": 3, "disagree": 0}, "mean_difference": 0.0233, "mean_absolute_difference_as_percent_of_the_mean_size": 1.9, "mean_absolute_difference_in_changes_between_members_as_percent_of_their_mean_size": 7.4}, "r²SCAN-D4 against ωB97M-V": {"on_each_member's_sign": {"agree": 3, "disagree": 0}, "on_each_pair's_order": {"agree": 3, "disagree": 0}, "mean_difference": -0.223, "mean_absolute_difference_as_percent_of_the_mean_size": 18.5, "mean_absolute_difference_in_changes_between_members_as_percent_of_their_mean_size": 13.0}, "CCSD(T) against ωB97M-V": {"on_each_member's_sign": {"agree": 3, "disagree": 0}, "on_each_pair's_order": {"agree": 3, "disagree": 0}, "mean_difference": 0.0233, "mean_absolute_difference_as_percent_of_the_mean_size": 1.9, "mean_absolute_difference_in_changes_between_members_as_percent_of_their_mean_size": 9.3}}}, {"quantity": "standard potential against the hydrogen electrode, in V, with no outer waters", "methods_and_checks": ["Single points in def2-TZVPD and SMD water, with any CCSD(T) in a local approximation (DLPNO) and near its basis limit, on B3LYP-D4's structures and vibrations of the lowest forms that a learned potential proposed, at 25 °C. Each species' form was chosen by ωB97M-V, allowing for outer waters, and so needn't be its lowest without them, or in another method. Against 76 potentials that were measured, or follow from measured constants, ωB97M-V's values with no outer waters were 0.47 V off on average (83% of their mean size), with a mean error of +0.43. The other methods' average misses were: PBE0-D3(BJ) 0.36, r²SCAN-D4 0.27, LC-ωPBE-D3(BJ) 0.44, CCSD(T) 0.29 (on 12). Between like-charged cases that differ only in the ion or the ligand, the 104 changes were off by 29% of their measured mean size, and 99% of the 83 of 0.2 V or more had the right sign. Within one oxidation state, the 46 changes were off by 18% of their measured mean size, and 100% of the 35 of 0.2 V or more had the right sign. The check of ωB97M-V, whose marks were 0.3 V, 50% and 85%, was missed."], "members": [{"member": "q = +3", "note": "[Au(H₂O)₄]³⁺ + 2 e⁻ ⇌ [Au(H₂O)₂]⁺ + 2 H₂O.", "ωB97M-V": 2.44, "PBE0-D3(BJ)": 2.25, "r²SCAN-D4": 2.05, "LC-ωPBE-D3(BJ)": 2.21, "CCSD(T)": 2.38}, {"member": "q = +2", "note": "[Au(OH)(H₂O)₃]²⁺ + 2 e⁻ ⇌ [Au(OH)(H₂O)] + 2 H₂O.", "ωB97M-V": 1.81, "PBE0-D3(BJ)": 1.64, "r²SCAN-D4": 1.47, "LC-ωPBE-D3(BJ)": 1.6, "CCSD(T)": 1.74}, {"member": "q = +1", "note": "[Au(OH)₂(H₂O)₂]⁺ + 2 e⁻ ⇌ [Au(OH)₂]⁻ + 2 H₂O.", "ωB97M-V": 1.27, "PBE0-D3(BJ)": 1.11, "r²SCAN-D4": 0.94, "LC-ωPBE-D3(BJ)": 1.07, "CCSD(T)": 1.17}], "agreement": {"margin": 0.05, "all methods": {"on_each_member's_sign": {"agree": 3, "disagree": 0}, "on_each_pair's_order": {"agree": 3, "disagree": 0}}, "PBE0-D3(BJ) against ωB97M-V": {"on_each_member's_sign": {"agree": 3, "disagree": 0}, "on_each_pair's_order": {"agree": 3, "disagree": 0}, "mean_difference": -0.173, "mean_absolute_difference_as_percent_of_the_mean_size": 9.4, "mean_absolute_difference_in_changes_between_members_as_percent_of_their_mean_size": 2.6}, "r²SCAN-D4 against ωB97M-V": {"on_each_member's_sign": {"agree": 3, "disagree": 0}, "on_each_pair's_order": {"agree": 3, "disagree": 0}, "mean_difference": -0.353, "mean_absolute_difference_as_percent_of_the_mean_size": 19.2, "mean_absolute_difference_in_changes_between_members_as_percent_of_their_mean_size": 5.1}, "LC-ωPBE-D3(BJ) against ωB97M-V": {"on_each_member's_sign": {"agree": 3, "disagree": 0}, "on_each_pair's_order": {"agree": 3, "disagree": 0}, "mean_difference": -0.213, "mean_absolute_difference_as_percent_of_the_mean_size": 11.6, "mean_absolute_difference_in_changes_between_members_as_percent_of_their_mean_size": 2.6}, "CCSD(T) against ωB97M-V": {"on_each_member's_sign": {"agree": 3, "disagree": 0}, "on_each_pair's_order": {"agree": 3, "disagree": 0}, "mean_difference": -0.0767, "mean_absolute_difference_as_percent_of_the_mean_size": 4.2, "mean_absolute_difference_in_changes_between_members_as_percent_of_their_mean_size": 3.4}}}]}